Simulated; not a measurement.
{"formula": "InSnF3", "space_group": "Cm", "property": "phonon spectrum", "method": {"name": "harmonic phonons by finite displacements in r²SCAN+rVV10", "program": "Our DFT code for the forces and phonopy 4.13 for the interpolation, with our own scripts for the force constants and sums", "known_error": "In our tests of r²SCAN, 11 of 136 crystals with a measured structure had an imaginary mode, and in 7 crystals whose lowest mode was at 20i to 73i cm⁻¹, VASP's lay within 9 cm⁻¹ of it."}, "notes": ["The force constants are from frozen waves at 14 distinct wavevectors, on a superlattice that is at least 14 Å across.", "The LO–TO splitting is from Born charges and ε∞ found by perturbation theory in our DFT code with r²SCAN.", "The optical frequencies at Γ are without the shift of the longitudinal modes.", "The zone's boundary is listed only where a wave doubles the cell.", "The dispersion's lines are in the reciprocal axes of the conventional cell, and run from Γ up to the wave that doubles the primitive cell. A point with * is interpolated, which is least sure for the lowest branches, and can make a real mode imaginary. At ζ = 0 the longitudinal modes have their shift for that direction.", "A negative frequency is an imaginary one.", "Wavevectors q are in the reciprocal axes of the conventional cell.", "The values leave out spin–orbit coupling.", "The remaining notes are on the crystal's structure and ground state.", "The gap of a halide in r²SCAN+rVV10 is typically 25 to 35% too narrow, by our tests."], "caution": "Some of these results are doubtful; see the notes after them.", "values": {"has_imaginary_modes": true, "most_imaginary_frequency_cm-1": -31, "most_imaginary_at": "q = (0, 1/2, 1/2)", "highest_frequency_cm-1": 478, "optical_frequencies_at_gamma_cm-1": [59, 69, 99, 119, 124, 185, 203, 217, 254, 345, 350, 400], "highest_longitudinal_frequency_at_gamma_cm-1": 478, "frequencies_at_zone_boundary_cm-1": {"q = (1/2, 1/2, 1/2)": [-29, 35, 60, 71, 85, 114, 122, 160, 167, 213, 250, 286, 320, 367, 419], "q = (1, 0, 0)": [8, 22, 40, 66, 83, 107, 120, 130, 195, 202, 224, 251, 346, 351, 431], "q = (1/2, 1/2, 0)": [13, 48, 67, 74, 91, 111, 113, 155, 160, 217, 253, 291, 316, 373, 437], "q = (1, 0, 1/2)": [26, 46, 54, 64, 83, 100, 130, 133, 198, 206, 215, 253, 339, 378, 435], "q = (0, 0, 1/2)": [29, 29, 47, 63, 66, 100, 122, 132, 203, 203, 224, 283, 341, 380, 463]}, "dispersion_cm-1": {"(ζ, 0, 0)": {"ζ = 0": [0, 0, 0, 59, 74, 99, 119, 124, 186, 203, 227, 273, 345, 350, 472], "ζ = 1/12*": [-9, 2, 14, 59, 74, 99, 119, 124, 186, 203, 227, 272, 345, 350, 471], "ζ = 1/4*": [2, 5, 30, 60, 76, 99, 119, 124, 188, 202, 227, 269, 345, 350, 469], "ζ = 1/2": [7, 13, 49, 62, 80, 96, 120, 125, 194, 199, 226, 262, 346, 350, 457], "ζ = 3/4*": [8, 14, 49, 65, 83, 102, 120, 128, 196, 200, 225, 254, 346, 351, 439], "ζ = 1": [8, 22, 40, 66, 83, 107, 120, 130, 195, 202, 224, 251, 346, 351, 431]}, "(0, ζ, 0)": {"ζ = 0": [0, 0, 0, 69, 70, 99, 124, 178, 185, 217, 254, 323, 350, 359, 400], "ζ = 1/4*": [15, 33, 54, 80, 82, 92, 120, 148, 201, 207, 247, 313, 323, 375, 407], "ζ = 5/12*": [-10, 37, 63, 75, 86, 98, 135, 144, 173, 206, 250, 295, 322, 378, 417], "ζ = 1/2": [9, 41, 67, 73, 91, 100, 130, 155, 162, 208, 250, 292, 318, 378, 422], "ζ = 3/4*": [40, 42, 53, 72, 91, 114, 126, 134, 191, 222, 241, 255, 320, 368, 428], "ζ = 1": [8, 22, 40, 66, 83, 107, 120, 130, 195, 202, 224, 251, 346, 351, 431]}, "(0, 0, ζ)": {"ζ = 0": [0, 0, 0, 59, 70, 99, 119, 133, 203, 205, 218, 285, 345, 377, 465], "ζ = 1/8*": [-18, 2, 22, 59, 68, 100, 118, 133, 203, 204, 219, 285, 345, 378, 465], "ζ = 1/6*": [-18, 6, 26, 59, 68, 100, 118, 133, 203, 204, 219, 285, 345, 378, 464], "ζ = 1/4*": [-11, 14, 32, 60, 67, 101, 118, 132, 203, 204, 221, 285, 345, 379, 464], "ζ = 3/8*": [23, 25, 42, 62, 66, 100, 120, 132, 203, 203, 223, 283, 342, 380, 463], "ζ = 1/2": [29, 29, 47, 63, 66, 100, 122, 132, 203, 203, 224, 283, 341, 380, 463]}}, "density_of_states": {"bin_width_cm-1": 25, "percent_of_modes": [4, 10, 9, 11, 8, 8, 3, 5, 7, 6, 3, 3, 4, 3, 4, 3, 2, 5, 1, 0], "percent_imaginary": 1.9}, "mean_frequency_cm-1": null, "zero_point_energy_meV_per_atom": null, "vibrational_entropy_J_per_K_mol_atoms": null, "isochoric_heat_capacity_J_per_K_mol_atoms": null}, "structure": {"cell": {"a": 8.89, "b": 4.154, "c": 6.189, "beta": 122.66}, "sites": [["In", "2a", 0, 0, 0], ["Sn", "2a", 0.4859, 0, 0.4767], ["F", "2a", 0.0701, 0, 0.64], ["F", "2a", 0.5484, 0, 0.8588], ["F", "2a", 0.7519, 0, 0.5947]], "relaxed_in": "r²SCAN+rVV10", "starting_structure": "a calculated one, made by putting other elements into a structure from the Materials Project or the Crystallography Open Database and relaxing it with the learned potential PET-OMat"}, "ground_state": {"method": "r²SCAN+rVV10", "program": "our DFT code", "energy_above_hull_meV_per_atom": 97, "magnetic_order": "none"}, "notes_on_the_results": {"notes": ["There are imaginary modes at 2 of the 14 wavevectors that were calculated. The lowest calculated mode is 31i cm⁻¹ at q = (0, 1/2, 1/2). It has 60% of its kinetic energy on In and 36% on F. F moves furthest. So the crystal would distort at 0 K, unless zero-point motion prevents it. Heat can make such a structure stable, which harmonic phonons can't show.", "The sums over the modes don't count as values, since they need every mode to be real. With every imaginary mode, which is 1.9% of all, taken as a real one of the same size, the sums over the zone give a mean frequency of 179 cm⁻¹, a zero-point energy of 33.2 meV per atom, and at 298 K an entropy of 37.6 and a heat capacity of 22.9 J/(K·mol of atoms).", "The remaining notes are on the crystal's structure and ground state.", "The crystal's relaxation began in space group P1 with 5 atoms in the primitive cell, and ended within 0.03 Å of the higher symmetry of space group Cm."]}, "run_times": {"this_property": ["Our DFT code, r²SCAN+rVV10 single point, 21 runs (5 atoms, 256 k-points): 6 to 14 s each on 4 vCPUs (AMD EPYC), summing to 3.0 min.", "Our DFT code, r²SCAN+rVV10 single point, 156 runs: from 6 s (10 atoms, 128 k-points) to 39 s (20 atoms, 64 k-points) on 16 vCPUs, summing to 42 min.", "Our DFT code, r²SCAN DFPT permittivity and Born charges with their ground state (5 atoms, 168 k-points, further k-points of its own for the field's response): 34 s on 4 vCPUs (Intel Xeon Platinum 8488C).", "phonopy, phonon spectrum and thermal properties from given force constants (5 atoms): 2 s on 4 vCPUs (Intel Xeon).", "phonopy, phonon density of states from given force constants (5 atoms): 2 s on 4 vCPUs (Intel Xeon).", "phonopy, phonon dispersion from given force constants (5 atoms): 1 s on 4 vCPUs (Intel Xeon).", "Together these used 11 vCPU-hours."]}}